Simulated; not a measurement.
{"formula": "Cu3MgCr8Se16", "space_group": "R3m", "property": "band gap", "method": {"name": "HSE06, without phonons or spin–orbit coupling", "program": "dft", "known_error": "In our tests HSE06 left no gap in two magnets that are measured to have one of about 1 eV or more."}, "notes": ["The calculation keeps the crystal's symmetry, so it could miss a gap that needs orbitals or charges to order, or atoms to pair.", "The remaining notes are on the crystal's structure and ground state.", "Without a U, r²SCAN can turn an insulating sulfide or selenide with moments into a metal, as r²SCAN did GaV₄S₈ in our tests, though most such metals had no gap in HSE06 either.", "r²SCAN can give a metal moments that are too large, or that the real one lacks, and can choose the wrong order."], "values": {"band_gap_eV": 0.0}, "structure": {"cell": {"a": 7.402, "c": 36.234}, "sites": [["Cu", "3a", 0, 0, 0], ["Cu", "3a", 0, 0, 0.1248], ["Cu", "3a", 0, 0, 0.5003], ["Mg", "3a", 0, 0, 0.6257], ["Cr", "3a", 0, 0, 0.3132], ["Cr", "3a", 0, 0, 0.8121], ["Cr", "9b", 0.1652, 0.8348, 0.3973], ["Cr", "9b", 0.1658, 0.8342, 0.8942], ["Se", "3a", 0, 0, 0.1901], ["Se", "3a", 0, 0, 0.4346], ["Se", "3a", 0, 0, 0.6949], ["Se", "3a", 0, 0, 0.9332], ["Se", "9b", 0.1506, 0.8494, 0.2681], ["Se", "9b", 0.1577, 0.8423, 0.7701], ["Se", "9b", 0.1768, 0.8232, 0.0227], ["Se", "9b", 0.1763, 0.8237, 0.5213]], "relaxed_in": "r²SCAN", "starting_structure": "a guess, made by putting other elements into another crystal's structure, and relaxing or resizing it with learned potentials"}, "ground_state": {"method": "r²SCAN", "program": "dft", "energy_above_hull_meV_per_atom": 9, "band_gap_eV": 0.0, "magnetic_order": "ferromagnetic"}, "notes_on_the_results": {"notes": ["It isn't counted as a half-metal in HSE06: the minority spin has a gap of 1.77 eV, but the Fermi level lies at or beyond its lower edge.", "The remaining notes are on the crystal's structure and ground state.", "The ground state's Fermi level lies about 0.5 eV below a gap of about 0.6 eV, with 3 holes between them for every 28 atoms."]}, "run_times": {"this_property": ["HSE06 single point with band energies, 2 runs (28 atoms, 25 k-points, bands at 6 k-points, spin-polarised): 2.8 to 6.4 min each on 32 vCPUs.", "PBEsol+U single point, 6 runs (28 atoms, 4 k-points, spin-polarised): 16 to 35 s each on 4 vCPUs (Intel Xeon), summing to 2.9 min.", "PBEsol+U search for the lowest filling of the orbitals (28 atoms, 4 k-points, spin-polarised, light settings): 79 s on 4 vCPUs (Intel Xeon).", "Together these used 5.2 vCPU-hours."]}}